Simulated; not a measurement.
{"formula": "NiTa2O6", "space_group": "P4_2/mnm", "property": "the electronic and static permittivities, Born charges and optical vibrations at Γ", "method": {"name": "the dielectric response, starting from the crystal as relaxed in B3LYP", "program": "our DFT code", "as_run": ["Our DFT code calculated the response to a field and the vibrations at Γ by perturbation theory in B3LYP, for the relaxed crystal, in its magnetic order and averaged over that order's domains. The force constants come from a coarser k-mesh than usual, on which soft polar vibrations come out too soft."], "in_general": "Perturbation theory gives the electronic permittivity and, except in most magnets, the Born charges. Where it can't take the ground state's functional, another stands in. Harmonic vibrations give the ions' part. Against measurements, r²SCAN's electronic permittivity was typically 5% off (HSE06's 2%), at worst 31% high or 66% low, and the top frequency 3%. Across 120 crystals, r²SCAN's static permittivity was typically 4% off below 20, and 21% above. Our DFT code gives the electrons' response and force constants. A repeat uses VASP. Our own scripts take slopes where runs give only forces or Berry phases, impose symmetry and sum rules, find the modes, and apply Gonze and Lee's formulas."}, "notes": ["Our DFT code calculated the response to a field and the vibrations at Γ by perturbation theory in B3LYP, for the relaxed crystal, in its magnetic order and averaged over that order's domains. The force constants come from a coarser k-mesh than usual, on which soft polar vibrations come out too soft."], "caution": "Some of these results are doubtful; see the notes after them.", "values": {"electronic_permittivity": null, "static_permittivity": null, "refractive_index": null, "birefringence": null, "lowest_optical_vibration_at_Γ_in_cm⁻¹": null, "highest_vibration_at_Γ_without_the_longitudinal_shift_in_cm⁻¹": null, "highest_vibration_at_Γ_with_the_longitudinal_shift_in_cm⁻¹": null}, "structure": {"cell": {"a": 4.769, "c": 9.176}, "sites": [["Ni", "2a", 0, 0, 0], ["Ta", "4e", 0, 0, 0.3311], ["O", "4f", 0.3117, 0.3117, 0], ["O", "8j", 0.2969, 0.2969, 0.3243]], "relaxed_in": "B3LYP", "starting_structure": "a measured one from the Crystallography Open Database"}, "notes_on_the_results": {"notes": ["This tool's values are printed only as calculated, and are too unsure to count as results. The response to a field didn't converge with the k-points of our usual mesh, and a run on a finer one gave no result.", "Electronic permittivity ε∞, with the ions held: 4.70 in the plane of a and b and 5.21 along c, with a mean of 4.87. Well below the gap and above the vibrations, the mean gives a refractive index of 2.207, and the birefringence is 0.116, with the higher index for a field along c.", "Born charges in e, as means over directions: Ni +2.31 (principal values +1.86, +2.49 and +2.59), Ta +7.26 (principal values +6.09, +7.76 and +7.92), O1 −2.67 (principal values −3.96, −2.84 and −1.21), O2 −2.87 (principal values −5.14, −2.20 and −1.28).", "Static permittivity, with the ions free and the cell held: 29.1 in the plane of a and b and 35.3 along c, with a mean of 31.1. Of the 26.3 that the ions add to the mean, 9.70 comes from the vibration at 263 cm⁻¹ (kinetic energy 80% O and 13% Ta), 6.33 from that at 224 cm⁻¹ (42% Ta, 33% Ni and 25% O) and 5.85 from that at 242 cm⁻¹ (62% O, 22% Ni and 16% Ta). The lowest vibration that adds 0.1 or more is at 184 cm⁻¹ (71% Ni and 21% Ta), and adds 1.49. The polar vibrations' mean frequency, weighted by what each adds and taken over inverse squares, is 249 cm⁻¹.", "Optical vibrations at Γ, without the longitudinal shift, run from 24 to 879 cm⁻¹, and number 51. The lowest one's kinetic energy is 99% Ta, and the highest one's 98% O. With the field that a long polar wave brings, the polar vibrations reach 865 cm⁻¹ at most, so the highest frequency is still the 879 of one that isn't polar."], "on_the_method": {"caveats": ["This tool's values are printed only as calculated, and are too unsure to count as results."]}}, "run_times": {"this_calculation": ["Our DFT code, B3LYP DFPT Γ-point phonons with their ground state (36 atoms, 8 k-points, spin-polarised): 2.4 h on 32 vCPUs (AMD EPYC).", "Our DFT code, B3LYP single point (36 atoms, 12 k-points, spin-polarised): 4.0 min on 16 vCPUs (AMD EPYC).", "Our DFT code, B3LYP DFPT permittivity and Born charges with their ground state (36 atoms, 12 k-points, spin-polarised): 22 min on 32 vCPUs (Intel Xeon).", "Our DFT code, B3LYP DFPT permittivity and Born charges with their ground state, unfinished (36 atoms, 54 k-points, spin-polarised): 10 h on 32 vCPUs (AMD EPYC).", "Together these used 411 vCPU-hours."]}}